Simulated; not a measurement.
{"formula": "SrTiO3", "space_group": "P4mm", "property": "point defect", "of": {"defect": "F on O's site", "site": ["O", "1b", 0.5, 0.5, 0.0161]}, "method": {"name": "r²SCAN supercell at one k-point, searched from several starting structures in PBEsol, corrected for its size, and set against HSE06's band edges", "program": "VASP 6.6.1, with our DFT code for the band edges and the permittivity, and pydefect 0.10.1 for the correction", "known_error": "Twenty donors' levels were 0.15 eV from measured ones on average, but the seven deeper than 0.1 eV were 0.4 off and the worst 1.4; formation energies were 0.5 eV off for Schottky and Frenkel pairs, nearly all in halides, and a like calculation of neutral oxygen vacancies was 0.8 eV off."}, "notes": ["Only the nearest neighbours are listed, so longer bonds may be left out. In such a compound of Ti, HSE06's gap may be too wide as well as too narrow, and the levels' depths err with it. The edges' error also passes into the formation energies of charged states, and of those with a shallow or localised carrier.", "The remaining notes are on the crystal's structure and ground state.", "The gap in r²SCAN is typically 20 to 30% too narrow, by our tests."], "caution": "Some of these results are doubtful; see the notes after them.", "structure": {"cell": {"a": 3.904, "c": 3.922}, "sites": [["Sr", "1a", 0, 0, 0], ["Ti", "1b", 0.5, 0.5, 0.4965], ["O", "1b", 0.5, 0.5, 0.0161], ["O", "2c", 0.5, 0, 0.516]], "relaxed_in": "r²SCAN", "starting_structure": "a calculated one from the Open Quantum Materials Database"}, "values": {"host_band_gap_eV": 3.36, "stable_charges": [1, 0], "transition_levels": [{"charges": "+1/0", "above_valence_band_eV": 3.36, "below_conduction_band_eV": 0.0, "kind": "shallow donor"}], "formation_energy_with_fermi_level_at_valence_band_top_eV": {"+1": -3.19, "0": 0.17}, "formation_energy_with_fermi_level_in_mid_gap_eV": -1.51, "growth_for_these_energies": {"favours_the_defect": "most", "chemical_potentials_from_elements_at_0_K_eV": {"F": -5.18, "O": -4.65}, "in_equilibrium_with": ["solid SrF₂ from the Materials Project", "solid TiO from the Materials Project"]}}, "ground_state": {"method": "r²SCAN", "program": "our DFT code", "energy_above_hull_meV_per_atom": 0, "magnetic_order": "none"}, "notes_on_the_results": {"notes": ["By its imaginary polar vibration the perfect crystal would distort at 0 K, and these numbers are for the undistorted form.", "Charges from +1 to −1 were calculated, in a supercell of 60 atoms whose images lie 9.6 Å apart. There, at one mean-value k-point, away from Γ, VASP relaxed nine defect structures with PBEsol, and then, with r²SCAN, the best at each charge that the defect held. A relaxation stops, often at its first step in the second functional, once it is predicted to gain under 4 meV more in the first or 8 meV in the second, and that gain is counted. One that runs out of steps may have up to 50 meV left. The size correction (after Kumagai and Oba) uses a static permittivity taken as 109 to over 200 by axis. In our DFT code's perturbation theory with r²SCAN a polar vibration is imaginary, at 51i cm⁻¹, so the crystal has no static permittivity of its own, and that vibration is taken as real and very soft. Of two sites it is on the one that is lowest at a charge of +1, by 0.05 eV in PBEsol. Its other charges were started only there, and on another site its levels may differ.", "Aligned by the mean electrostatic potential, HSE06's valence-band top lies 0.70 eV below r²SCAN's, and its conduction-band bottom 0.41 eV above r²SCAN's, whose gap is 2.25 eV with the supercell's settings. Unless it is said below, a deep level stays put while those edges move, so its depth changes by that edge's shift.", "The level (+1/0) is shallow: no deeper state of its electron was found by a search that began in PBEsol, and a hydrogen-like model with a calculated band mass of 0.63 free-electron masses binds it by under 0.01 eV.", "At a charge of +1, it has 2 Ti at 2.11 Å and 4 Sr at 2.76 to 2.80 Å, where O had 2 Ti at 1.88 to 2.04 Å and 4 Sr at 2.76 Å.", "At a charge of −1 the extra electrons spread widely from each of the search's usual starting structures that settled in PBEsol, whose conduction band lies too low. So three distorted starting structures were relaxed again at a k-point where that band lies 0.08 eV higher. None gave a settled structure with those electrons localised in the gap. A DX centre isn't ruled out.", "F₂ and O₂ are taken as no richer than at 1000 K and 1 bar, and all else is at 0 K. With the Fermi level less than 3.19 eV above the valence-band top its energy is below zero, so it would form until it had pushed the Fermi level back."]}, "run_times": {"this_property": ["Our DFT code, r²SCAN single point, 2 runs (5 atoms): 5 s (128 k-points) and 13 s (588 k-points) on 4 vCPUs.", "Our DFT code, HSE06 single point with band energies (5 atoms, 128 k-points, bands at 2 k-points): 11 s on 16 vCPUs (AMD EPYC).", "Our DFT code, r²SCAN single point with band energies (5 atoms, 384 k-points, bands at 4 k-points): 6 s on 4 vCPUs (AMD EPYC).", "Our DFT code, r²SCAN DFPT Γ-point phonons, permittivity and Born charges with their ground state (5 atoms, 250 k-points, further k-points of its own for the field's response): 21 s on 4 vCPUs (AMD EPYC).", "pydefect, finite-size charge corrections, 10 runs: 2 to 3 s each on 4 vCPUs (AMD EPYC), summing to 23 s.", "Its runs, timed or not, include those on the perfect crystal, and any on an element, but not those behind its hull of competing phases."]}}